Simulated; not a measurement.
{"formula": "Ti2MnRh9", "space_group": "P4/mmm", "property": "Bader charges", "method": {"name": "r²SCAN, with Bader's analysis of the density", "program": "our DFT code", "known_error": "In our tests on over 100 crystals, our DFT code's and VASP's mean charges of an element differed by 0.01 e in the median, and by about 0.3 e at most, in perchlorates, where our DFT code's match a calculation with all the electrons."}, "notes": ["Sites are numbered by element in the order of the structure's list, and are given only where an element's atoms differ by 0.05 e or more.", "A Bader charge is not an oxidation state: in a salt it's usually smaller, and in an alloy it also counts how the atoms share the space.", "Our own script averages the atoms' charges, and gives any maximum of the density on a bond between two like atoms of a non-metal or metalloid to those atoms.", "Electrons between the atoms, as in an electride, count as an atom's unless the density has a maximum there.", "The remaining notes are on the crystal's structure and ground state.", "r²SCAN can give a metal moments that are too large, or that the real one lacks, and can choose the wrong order."], "caution": "The crystal's structure or ground state is in some doubt; see the notes after the results.", "values": {"mean_charges_e": {"Ti": 1.57, "Mn": 0.91, "Rh": -0.45}, "charges_of_unlike_sites_e": {"Rh1": -0.35, "Rh2": -0.51, "Rh3": -0.5, "Rh4": -0.42}, "mean_basin_volumes_Å3": {"Ti": 8.8, "Mn": 9.9, "Rh": 15.4}}, "structure": {"cell": {"a": 3.814, "c": 11.443}, "sites": [["Ti", "2g", 0, 0, 0.3326], ["Mn", "1a", 0, 0, 0], ["Rh", "1c", 0.5, 0.5, 0], ["Rh", "2e", 0, 0.5, 0.5], ["Rh", "2h", 0.5, 0.5, 0.3334], ["Rh", "4i", 0, 0.5, 0.1661]], "relaxed_in": "r²SCAN", "starting_structure": "a calculated one from the Alexandria database"}, "ground_state": {"method": "r²SCAN", "program": "our DFT code", "energy_above_hull_meV_per_atom": 0, "magnetic_order": "antiferromagnetic", "kind_of_order_is_decided_in_this_method": false}, "notes_on_the_results": {"notes": ["The remaining notes are on the crystal's structure and ground state.", "The magnetic order is undecided, since the lowest states are too close to rank with confidence."]}, "run_times": {"this_property": ["Our DFT code, r²SCAN single point with Bader charges (24 atoms, 400 k-points, spin-polarised): 4.0 min on 16 vCPUs (Intel Xeon)."]}}